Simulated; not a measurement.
{"formula": "Cs2Np2(PO4)F7", "space_group": "P2_1/c", "property": "band gap", "method": {"name": "HSE06, without phonons or spin–orbit coupling", "program": "dft", "known_error": "We have no test on such magnets, and in our tests on four magnetic dioxides of actinides HSE06 missed the measured gap by 0.3 eV on average."}, "notes": ["Spin–orbit coupling, which is left out, splits a partly filled f shell, and may change this gap markedly.", "Coordinates of k are in the reciprocal axes of the conventional cell.", "The remaining notes are on the crystal's structure and ground state.", "A partly filled 5f shell has several states in r²SCAN, and a calculation can end in one that is up to 0.1 eV per atom above the lowest, with another gap and another ranking of the magnetic orders.", "The ground state's moments on neptunium are the spins alone, without the orbital moments that spin–orbit coupling brings. The real moments on neptunium, and their order, may be quite different, or they may vanish.", "r²SCAN puts the filled 5f levels of neptunium too high and the empty ones too low, so the real gap may be much wider than r²SCAN's, as it was by 1.5 to 2 eV in our tests of three dioxides.", "r²SCAN can choose the wrong magnetic order, or give one to a crystal that really has none."], "caution": "The crystal's structure or ground state is in some doubt; see the notes after the results.", "structure": {"cell": {"a": 8.888, "b": 16.344, "c": 7.822, "beta": 112.12}, "sites": [["Cs", "4e", 0.0278, 0.1686, 0.4098], ["Cs", "4e", 0.3527, 0.0065, 0.7385], ["Np", "4e", 0.1466, 0.5798, 0.6713], ["Np", "4e", 0.4564, 0.74, 0.9906], ["P", "4e", 0.2732, 0.1268, 0.1217], ["O", "4e", 0.0951, 0.1464, 1.0021], ["O", "4e", 0.293, 0.0346, 0.1662], ["O", "4e", 0.3263, 0.1729, 0.3076], ["O", "4e", 0.3807, 0.1512, 0.0149], ["F", "4e", 0.0497, 0.5263, 0.3751], ["F", "4e", 0.0988, 0.5495, 0.9141], ["F", "4e", 0.1729, 0.7048, 0.8159], ["F", "4e", 0.2852, 0.649, 0.5213], ["F", "4e", 0.3472, 0.6945, 0.1994], ["F", "4e", 0.3945, 0.6003, 0.9112], ["F", "4e", 0.4293, 0.1951, 0.7009]], "relaxed_in": "r²SCAN", "starting_structure": "a calculated one from the Materials Project"}, "values": {"band_gap_eV": 3.47, "gap_type": "direct", "valence_top_at": "Γ", "conduction_bottom_at": "Γ", "least_direct_gap_eV": 3.47, "band_gap_with_spin_orbit_eV": null}, "ground_state": {"method": "r²SCAN", "program": "dft", "energy_above_hull_meV_per_atom": 0, "band_gap_eV": 1.15, "band_gap_with_spin_orbit_eV": 1.04, "magnetic_order": "ferromagnetic", "kind_of_order_is_decided_in_this_method": false}, "notes_on_the_results": {"notes": ["Both edges belong to the majority spin.", "The conduction bands are as low at the zone-boundary point k = (0.5, 0, 0), to within 0.01 eV.", "HSE06 with spin–orbit coupling isn't set up here for magnets. The change that the coupling makes in r²SCAN would leave a gap of 3.36 eV, but what it does to this partly filled shell there needn't hold in HSE06.", "The remaining notes are on the crystal's structure and ground state.", "The magnetic order is undecided, since the lowest states are too close to rank with confidence.", "The gap depends on the order: in r²SCAN and on the same k-points, another state, with opposed spins and no net moment, has a gap that is 0.13 eV wider.", "The ground state's band edges weren't searched for again with spin–orbit coupling, so its gap with that may be too wide."]}, "run_times": {"this_property": ["HSE06 single point with band energies, 2 runs (64 atoms, 6 k-points, bands at 1 k-point, spin-polarised): 30 to 41 min each on 32 vCPUs (Intel Xeon).", "PBEsol+U single point, with its SCF unconverged (64 atoms, 4 k-points, spin-polarised): 9.1 min on 4 vCPUs (AMD EPYC).", "PBEsol+U single point (64 atoms, 4 k-points, spin-polarised): 10 min on 4 vCPUs (AMD EPYC).", "PBEsol+U search for the lowest filling of the orbitals, with its SCF unconverged (64 atoms, 4 k-points, spin-polarised, light settings): 5.3 min on 4 vCPUs (AMD EPYC).", "Together these used 39 vCPU-hours."]}}